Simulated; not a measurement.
{"formula": "Sc2Co4GaGe3", "space_group": "P-4m2", "property": "orbital make-up of the electronic states", "method": {"name": "r²SCAN, with Löwdin's projections of the states", "program": "our DFT code", "known_error": "In our tests on 61 crystals, our DFT code and VASP agreed within 0.05 eV on a centre and 1 point on a share nine times in ten, but another choice of orbitals often changes a share by 10 to 60% of itself, and typically moves a centre by 0.1 eV, or by 0.3 for an early metal's d and 0.7 for a metal's p."}, "notes": ["Our DFT code projects the states on free atoms' orbitals, made orthogonal by Löwdin's method, and our own script averages over energy, so counts and shares are approximate.", "A shell's centre is the mean energy of the middle 80% of its filled states, over all its element's atoms, and its marks are the means around their 10% and 90% points. Its count includes its share of the bonds, so a formally empty shell has one too.", "Energies are from the Fermi level, and states are counted down to −12 eV, or −17 for Sc 3d, Ga 4s, Ga 4p, Ge 4s and Ge 4p. A shell may have gaps between its marks, so its centre is a mean and needn't be a level. Weight in a distant band can pull a mark far out, and the centre too.", "Densities of states are of both spins, and are converged to about 5%, except beside narrow peaks and in dips. Those at the Fermi level are averaged over about 0.1 eV, so beside a steep edge they take in its tail.", "The rest of the states lies in shells that aren't named, such as most elements' outer s, or in no orbital, as between the atoms. Most metals' empty p shells aren't projected on, so their neighbours' counts and shares take in part of that weight.", "The d shell of Sc is wide enough to take in part of the neighbours' states, so its weight in the filled states and at the Fermi level can be too high.", "The remaining notes are on the crystal's structure and ground state.", "r²SCAN puts the magnetic metals Cr, Fe and Co too low in energy beside many of their compounds, so one that has been made can seem unstable, most of all where that element is among its competing phases."], "caution": "The crystal's structure or ground state is in some doubt; see the notes after the results.", "structure": {"cell": {"a": 3.826, "c": 9.943}, "sites": [["Sc", "2g", 0, 0.5, 0.252], ["Co", "1a", 0, 0, 0], ["Co", "1b", 0.5, 0.5, 0], ["Co", "2g", 0, 0.5, 0.6414], ["Ga", "1c", 0.5, 0.5, 0.5], ["Ge", "1d", 0, 0, 0.5], ["Ge", "2g", 0, 0.5, 0.8696]], "relaxed_in": "r²SCAN", "starting_structure": "a calculated one from the Alexandria database"}, "values": {"filled_shells": {"Sc 3d": {"electrons_per_atom": 1.8, "centre_eV": -2.16, "lower_mark_eV": -6.3, "upper_mark_eV": -0.3}, "Co 3d": {"electrons_per_atom": 8.0, "centre_eV": -1.66, "lower_mark_eV": -3.5, "upper_mark_eV": -0.6}, "Ga 4s": {"electrons_per_atom": 1.2, "centre_eV": -7.08, "lower_mark_eV": -11.1, "upper_mark_eV": -2.8}, "Ga 4p": {"electrons_per_atom": 2.4, "centre_eV": -4.02, "lower_mark_eV": -10.0, "upper_mark_eV": -0.8}, "Ge 4s": {"electrons_per_atom": 1.4, "centre_eV": -9.35, "lower_mark_eV": -11.0, "upper_mark_eV": -5.0}, "Ge 4p": {"electrons_per_atom": 3.1, "centre_eV": -3.69, "lower_mark_eV": -6.1, "upper_mark_eV": -1.4}}, "states_at_the_fermi_level_per_eV_per_atom": 0.8, "mean_states_per_eV_per_atom_in_ranges_from_the_fermi_level": {"−1.5 to 0 eV": 1.3, "−0.3 to 0 eV": 0.71, "0 to 0.3 eV": 0.65, "0 to 1.5 eV": 0.58}, "shares_at_the_fermi_level_percent": {"Co 3d": 52, "Sc 3d": 22, "Ge 4p": 13, "Ga 4p": 6, "Ge 4s": 1, "the rest": 6}, "states_at_the_fermi_level_per_eV_per_atom_of_its_element": {"Sc 3d": 0.88, "Co 3d": 1.05, "Ga 4s": 0.037, "Ga 4p": 0.46, "Ge 4s": 0.036, "Ge 4p": 0.34}}, "ground_state": {"method": "r²SCAN", "program": "our DFT code", "energy_above_hull_meV_per_atom": 112, "magnetic_order": "antiferromagnetic"}, "notes_on_the_results": {"notes": ["Within 1.5 eV of the Fermi level the density of states, per eV and atom and averaged over about 0.1 eV, is highest (2.30) at −1.10 eV. It stays above half of that from −2.18 to −0.68 eV, which reaches beyond those 1.5 eV. Within 1.5 eV of the Fermi level it is lowest (0.39) at +0.35 eV.", "The remaining notes are on the crystal's structure and ground state.", "DFT often gives a metal weak moments that the real one lacks, so this one's may not be real."]}, "run_times": {"this_property": ["Our DFT code, r²SCAN single point with density of states (20 atoms, 196 k-points, 1,008-point k-mesh for the density of states, spin-polarised): 2.5 min on 16 vCPUs (AMD EPYC)."]}}